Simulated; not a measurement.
{"formula": "Mg2Pt3Ga5", "space_group": "Cmc2_1", "property": "plasma frequency and Fermi velocity", "method": {"name": "r²SCAN", "program": "The DFT code and BoltzTraP2 26.3.1", "known_error": "In our tests on 28 metals, its plasma frequencies missed the measured ones by 13% in the median and were mostly too high, most of all in the magnets Fe and FeSn, at 1.7 and 2.6 times the measured."}, "notes": ["BoltzTraP2 interpolated the bands from 1955 irreducible k-points. The sums over the Fermi surface are at 300 K, without spin–orbit coupling. The plasma frequency is Drude's, unscreened. All electrons are taken to have one mean free path λ, which isn't calculated. Correlations that make electrons heavier are left out."], "values": {"plasma_frequency_eV": 4.05, "rms_fermi_velocity_1e5_m_per_s": 4.86, "resistivity_times_mean_free_path_1e-16_ohm_m2": 16.4, "lowest_plasma_frequency_eV": 3.41, "highest_plasma_frequency_eV": 5.06, "resistivity_times_mean_free_path_along_best_axis_1e-16_ohm_m2": 11.2, "resistivity_times_mean_free_path_along_worst_axis_1e-16_ohm_m2": 23.0}, "structure": {"cell": {"a": 4.036, "b": 23.76, "c": 7.06}, "sites": [["Mg", "4a", 0, 0.0235, 0], ["Mg", "4a", 0, 0.3188, 0.1255], ["Pt", "4a", 0, 0.113, 0.7739], ["Pt", "4a", 0, 0.268, 0.6392], ["Pt", "4a", 0, 0.4554, 0.7822], ["Ga", "4a", 0, 0.0995, 0.3977], ["Ga", "4a", 0, 0.2052, 0.337], ["Ga", "4a", 0, 0.207, 0.9356], ["Ga", "4a", 0, 0.3771, 0.529], ["Ga", "4a", 0, 0.4449, 0.1541]], "relaxed_in": "r²SCAN", "starting_structure": "a calculated one from the Alexandria database"}, "ground_state": {"method": "r²SCAN", "program": "dft", "energy_above_hull_meV_per_atom": 71, "magnetic_order": "none"}, "notes_on_the_results": {"notes": ["The plasma frequency is 5.06 eV along a, 3.46 along c and 3.41 along b, with a root mean square of 4.05. On their own k-mesh, these sums have 0.45 states per eV and atom at the Fermi level.", "The resistivity times λ is 11.2 × 10⁻¹⁶ Ω m² along a, 19.9 along c and 23.0 along b, with a harmonic mean of 16.4."]}, "run_times": {"this_property": ["r²SCAN single point with band energies, 11 runs (20 atoms, 144 k-points): from 14 s (bands at 62 k-points) to 5.1 min (bands at 651 k-points) on 16 vCPUs, summing to 24 min.", "BoltzTraP2, band interpolation and Boltzmann transport, 5 runs (20 atoms, 11 bands): from 4 s (62 irreducible k-points) to 20 s (1,955 irreducible k-points) on 4 vCPUs (AMD EPYC), summing to 41 s.", "Together these used 6.5 vCPU-hours."]}}